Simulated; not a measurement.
{"material": "amorphous Y₀.₈Al₀.₂O₁.₅ on Si₃Ge", "family": "amorphous insulators on silicon, germanium and other cubic channels", "design": {"channel": "Si3Ge", "host": "Y", "guest": "Al", "share": 0.2, "nitrogen": 0}, "what": "one cell of amorphous Y₀.₈Al₀.₂O₁.₅", "formula": "Al8Y32O60", "method": "Quenched from the melt with the learned potential PET-MAD, which also gave the vibrations, and relaxed with its cell in r²SCAN (our DFT code). The gap with vibrations is from one snapshot, so its difference from the gap at rest is noisy. A gap is at Γ. It passes over one filled level for every 20 anions, and up to as many empty ones that are spread over fewer than ten atoms. The optical permittivity is from r²SCAN in VASP.", "check_against_measurements": {"summary": "This method failed its check, against internal photoemission from one group on 12 channels and photoemission from seven groups on silicon. Between channels, a change in the insulator's conduction edge over the channel's valence edge was 0.68 eV off (root mean square), where 0.5 was allowed and predicting no change gives 0.70. A change of insulator was 0.69 eV off for electrons, against 0.64, and 0.87 for holes, against 0.92. Without silica, both were about twice as far off as predicting no change. Against internal photoemission, the conduction edges of insulators other than silica lay 0.5 eV too low on silicon, on average, and 0.5 eV too high on germanium. Barriers for holes were 0.7 eV too high on average, and Al₂O₃'s and HfO₂'s on silicon 0.9 to 2.3 eV too high. Nine of the alloy channels weren't compared, SiGe among them. The channel's gap, which the barrier for electrons subtracts, is unchecked, as are the density, the permittivity and the bonds.", "properties": {}}, "caveats": ["By our own rule, a cell is partly crystallised if its cations' strongest Bragg peak is over half a perfect crystal's. Glassy ones have 0.15 to 0.4 of it, and some lie between.", "The hybrid's gaps of these glasses can miss those of real films by about 2 eV either way. Silica's is 9.9 eV against a measured 8.9 (Afanas'ev and Stesmans, 2000)."], "quench_ps": 13.8, "partly_crystallised": false, "density_g_cm3": 4.801, "optical_permittivity_zz": 3.647, "gap_ev": {"r2scan": 4.293, "hse06": 5.306, "dielectric_dependent_pbe0": 6.263, "dielectric_dependent_pbe0_with_vibrations": 6.192}, "cations": {"Al": {"anions_around": 4.0, "median_bond_angstrom": 1.763}, "Y": {"anions_around": 6.75, "median_bond_angstrom": 2.315}}, "largest_force_left_ev_angstrom": 0.042, "structure_from_learned_potential": {"lattice_angstrom": [[11.287, 0.0, 0.0], [0.0, 11.287, 0.0], [0.0, 0.0, 11.287]], "sites_fractional": [["Al", 0.4005, 0.9076, 0.9818], ["Y", 0.4038, 0.9432, 0.4316], ["Al", 0.0497, 0.5532, 0.7839], ["Y", 0.6063, 0.463, 0.6408], ["Y", 0.9141, 0.1988, 0.5742], ["O", 0.7465, 0.2848, 0.2158], ["O", 0.1188, 0.8698, 0.9869], ["Y", 0.309, 0.5712, 0.4966], ["O", 0.4631, 0.284, 0.9691], ["O", 0.4971, 0.5963, 0.5319], ["O", 0.0048, 0.0394, 0.2378], ["O", 0.1219, 0.6767, 0.8483], ["O", 0.9069, 0.6969, 0.0075], ["Y", 0.629, 0.3597, 0.0769], ["O", 0.3483, 0.9813, 0.1112], ["O", 0.5534, 0.9593, 0.3171], ["O", 0.0163, 0.292, 0.2166], ["O", 0.4813, 0.4958, 0.1112], ["Y", 0.3632, 0.177, 0.092], ["O", 0.5157, 0.7158, 0.2733], ["Y", 0.8875, 0.887, 0.3016], ["O", 0.056, 0.0657, 0.5116], ["Al", 0.1326, 0.767, 0.3493], ["O", 0.3898, 0.4983, 0.3158], ["Y", 0.7501, 0.6268, 0.8802], ["O", 0.53, 0.8272, 0.5571], ["Y", 0.917, 0.6345, 0.5442], ["Y", 0.9626, 0.9126, 0.5967], ["O", 0.2431, 0.8729, 0.3327], ["O", 0.9049, 0.0332, 0.9491], ["O", 0.0719, 0.5405, 0.6275], ["O", 0.9666, 0.2734, 0.97], ["O", 0.3413, 0.9918, 0.8629], ["Y", 0.6966, 0.0265, 0.9185], ["O", 0.8947, 0.7609, 0.7012], ["Y", 0.8334, 0.3348, 0.8379], ["Y", 0.0969, 0.1724, 0.3407], ["Y", 0.1606, 0.9539, 0.1471], ["O", 0.6098, 0.6763, 0.734], ["O", 0.7705, 0.1825, 0.438], ["Y", 0.6489, 0.1656, 0.6015], ["O", 0.8992, 0.5199, 0.811], ["O", 0.7698, 0.3155, 0.6489], ["O", 0.7628, 0.756, 0.2458], ["O", 0.5524, 0.932, 0.0057], ["Y", 0.3142, 0.5795, 0.8738], ["Y", 0.068, 0.455, 0.3278], ["Y", 0.4103, 0.2817, 0.4102], ["O", 0.7272, 0.2157, 0.9723], ["O", 0.7473, 0.8418, 0.8697], ["Y", 0.1534, 0.3512, 0.6555], ["O", 0.903, 0.5295, 0.3651], ["O", 0.2695, 0.1253, 0.4199], ["Y", 0.6493, 0.7004, 0.424], ["O", 0.4255, 0.4679, 0.7728], ["O", 0.9988, 0.249, 0.7369], ["O", 0.7904, 0.8241, 0.4871], ["O", 0.5816, 0.3429, 0.4818], ["O", 0.1721, 0.6186, 0.3701], ["Y", 0.6098, 0.8578, 0.1746], ["Y", 0.6467, 0.127, 0.2997], ["Y", 0.8413, 0.5921, 0.1738], ["O", 0.7575, 0.0085, 0.1869], ["O", 0.6613, 0.5245, 0.2893], ["O", 0.6478, 0.4258, 0.842], ["O", 0.2805, 0.3904, 0.513], ["Al", 0.5056, 0.3516, 0.8372], ["Y", 0.8815, 0.1696, 0.1148], ["Y", 0.4127, 0.0868, 0.7153], ["Y", 0.1111, 0.3618, 0.0527], ["O", 0.2925, 0.9548, 0.6072], ["O", 0.0389, 0.3111, 0.4709], ["O", 0.2325, 0.1734, 0.6789], ["O", 0.2624, 0.3292, 0.194], ["O", 0.1528, 0.4428, 0.8386], ["O", 0.247, 0.5331, 0.06], ["O", 0.4924, 0.2271, 0.2331], ["O", 0.818, 0.0339, 0.6417], ["O", 0.0246, 0.52, 0.1448], ["Y", 0.7523, 0.3905, 0.3956], ["Al", 0.3379, 0.464, 0.1674], ["Al", 0.4836, 0.7052, 0.6459], ["Y", 0.0983, 0.6776, 0.0543], ["O", 0.049, 0.7882, 0.2157], ["O", 0.7353, 0.5177, 0.0391], ["O", 0.4887, 0.1111, 0.5069], ["O", 0.3328, 0.694, 0.6852], ["O", 0.068, 0.9498, 0.7567], ["O", 0.5167, 0.2541, 0.7186], ["Y", 0.0654, 0.1196, 0.8713], ["Al", 0.5182, 0.5645, 0.2475], ["O", 0.6006, 0.0216, 0.7449], ["Al", 0.2054, 0.0758, 0.5595], ["Y", 0.9428, 0.8487, 0.8866], ["Y", 0.6981, 0.8608, 0.6762], ["Y", 0.2323, 0.844, 0.7877], ["O", 0.3517, 0.7651, 0.9378], ["O", 0.174, 0.1547, 0.0345], ["O", 0.0192, 0.7941, 0.4527], ["O", 0.7407, 0.5558, 0.5334]]}, "structure_after_r2scan": {"lattice_angstrom": [[11.391, 0.057, -0.074], [0.057, 11.476, 0.175], [-0.074, 0.175, 10.642]], "sites_fractional": [["Al", 0.4024, 0.9208, 0.0172], ["Y", 0.4066, 0.9553, 0.4173], ["Al", 0.0507, 0.5629, 0.7794], ["Y", 0.6173, 0.4711, 0.6182], ["Y", 0.9081, 0.1898, 0.5866], ["O", 0.7474, 0.2567, 0.1964], ["O", 0.1273, 0.8629, 0.9989], ["Y", 0.2911, 0.5612, 0.5535], ["O", 0.4099, 0.2491, 0.9087], ["O", 0.4808, 0.5984, 0.5437], ["O", 0.0071, 0.0344, 0.2618], ["O", 0.1166, 0.6847, 0.8433], ["O", 0.9172, 0.6864, 0.0049], ["Y", 0.6376, 0.3543, 0.0534], ["O", 0.3539, 0.9794, 0.1618], ["O", 0.5719, 0.9174, 0.3031], ["O", 0.0098, 0.2979, 0.2375], ["O", 0.4837, 0.4908, 0.0714], ["Y", 0.3585, 0.1665, 0.0863], ["O", 0.551, 0.6958, 0.2187], ["Y", 0.8914, 0.8787, 0.302], ["O", 0.0615, 0.063, 0.5284], ["Al", 0.1341, 0.759, 0.371], ["O", 0.4219, 0.482, 0.299], ["Y", 0.7684, 0.65, 0.8629], ["O", 0.5268, 0.8346, 0.5496], ["Y", 0.9036, 0.6275, 0.5511], ["Y", 0.9573, 0.9124, 0.6033], ["O", 0.2361, 0.871, 0.3645], ["O", 0.9147, 0.0344, 0.958], ["O", 0.0904, 0.5407, 0.6196], ["O", 0.973, 0.2592, 0.9852], ["O", 0.3136, 0.005, 0.9091], ["Y", 0.7138, 0.0488, 0.9057], ["O", 0.8679, 0.7772, 0.7205], ["Y", 0.8685, 0.356, 0.8443], ["Y", 0.1057, 0.1732, 0.3515], ["Y", 0.1634, 0.9491, 0.1705], ["O", 0.6023, 0.7029, 0.7552], ["O", 0.7688, 0.1705, 0.4357], ["Y", 0.6364, 0.181, 0.5928], ["O", 0.8928, 0.5463, 0.7513], ["O", 0.7696, 0.3247, 0.6491], ["O", 0.7806, 0.7422, 0.2394], ["O", 0.5436, 0.9848, 0.009], ["Y", 0.3933, 0.59, 0.8963], ["Y", 0.0819, 0.4542, 0.3616], ["Y", 0.4151, 0.2929, 0.3999], ["O", 0.7247, 0.2346, 0.9276], ["O", 0.7391, 0.8485, 0.9188], ["Y", 0.1492, 0.3454, 0.67], ["O", 0.902, 0.5141, 0.3782], ["O", 0.2782, 0.1251, 0.4362], ["Y", 0.6366, 0.7429, 0.4012], ["O", 0.311, 0.4492, 0.7509], ["O", 0.9998, 0.2395, 0.7479], ["O", 0.7853, 0.8587, 0.4822], ["O", 0.5964, 0.3531, 0.4606], ["O", 0.187, 0.6179, 0.3865], ["Y", 0.6448, 0.848, 0.1228], ["Y", 0.6387, 0.1044, 0.2857], ["Y", 0.8523, 0.5755, 0.1664], ["O", 0.7686, 0.9956, 0.1712], ["O", 0.6806, 0.4831, 0.2275], ["O", 0.5388, 0.4605, 0.8179], ["O", 0.2573, 0.3872, 0.4869], ["Al", 0.4311, 0.3553, 0.7881], ["Y", 0.8972, 0.1543, 0.1303], ["Y", 0.4068, 0.0983, 0.7629], ["Y", 0.1073, 0.3631, 0.0638], ["O", 0.3122, 0.963, 0.6344], ["O", 0.0346, 0.3019, 0.4907], ["O", 0.2234, 0.1674, 0.7074], ["O", 0.2734, 0.326, 0.1897], ["O", 0.0764, 0.433, 0.863], ["O", 0.2593, 0.5342, 0.0463], ["O", 0.5022, 0.2297, 0.2037], ["O", 0.816, 0.0331, 0.6815], ["O", 0.0397, 0.5192, 0.1602], ["Y", 0.7676, 0.362, 0.3668], ["Al", 0.3491, 0.456, 0.1559], ["Al", 0.4849, 0.7156, 0.6467], ["Y", 0.1139, 0.6706, 0.0582], ["O", 0.0563, 0.7833, 0.2258], ["O", 0.7727, 0.4862, 0.9856], ["O", 0.5173, 0.1148, 0.4496], ["O", 0.3461, 0.7012, 0.7141], ["O", 0.0713, 0.9437, 0.7642], ["O", 0.4745, 0.2704, 0.6622], ["Y", 0.0799, 0.1115, 0.8828], ["Al", 0.5408, 0.5474, 0.2183], ["O", 0.5892, 0.0373, 0.7368], ["Al", 0.2106, 0.0703, 0.581], ["Y", 0.946, 0.8557, 0.9041], ["Y", 0.6887, 0.8768, 0.6739], ["Y", 0.2376, 0.8432, 0.8095], ["O", 0.3779, 0.7776, 0.9665], ["O", 0.1634, 0.1386, 0.0785], ["O", 0.0131, 0.7803, 0.4713], ["O", 0.7211, 0.6022, 0.5249]]}, "run_times": ["r²SCAN and HSE06 on the channel's crystal in our DFT code (8 atoms): 120 s on 16 vCPUs (Intel Xeon).", "melt, quench and vibrations of the glass with PET-MAD, 6 runs (100 atoms): 1,628 to 1,835 s each on 4 vCPUs (AMD EPYC, Intel Xeon).", "r²SCAN relaxation of the glass in our DFT code, 6 runs (100 atoms): 88 to 340 s each on 16 vCPUs (AMD EPYC, Intel Xeon).", "levels of the glass in our DFT code, once with HSE06 and twice with dielectric-dependent PBE0, 6 runs (100 atoms): 212 to 380 s each on 16 vCPUs (AMD EPYC, Intel Xeon).", "melt and quench of the insulator on the channel with PET-MAD, 10 runs (219 atoms): 680 to 1,261 s each on 16 vCPUs (AMD EPYC, Intel Xeon).", "r²SCAN relaxation of the stack in our DFT code, 10 runs (219 atoms): 130 to 404 s each on 16 vCPUs (AMD EPYC, Intel Xeon)."]}